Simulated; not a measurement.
{"formula": "PbBi2S4", "space_group": "Pnma", "property": "relaxed structure and ground state", "method": {"name": "PBE", "program": "dft", "in_general": "The crystal is relaxed with density functional theory in a plane-wave PAW code, using PBE, a GGA functional, with spin. DFT starts from a learned potential's guess (PET-MAD or PET-OMat) where that lies near the starting structure, and from the starting structure too where the guess goes far. A few collinear magnetic orders are tried wherever a moment survives, and the relaxation keeps the starting symmetry unless such an order lowers it. All this is at 0 K, for perfectly ordered crystals, without zero-point energy, spin–orbit coupling, a Hubbard U or long-range dispersion forces.", "caveats": ["Spin–orbit coupling, which is left out, may narrow or close this gap. In our tests on 266 insulators with bismuth, pooled over methods from PBE and r²SCAN to hybrids and G₀W₀, it took 0.45 eV off the gap in the median, and up to 1.7."]}, "structure": {"cell": {"a": 12.403, "b": 4.065, "c": 14.918}, "sites": [["Pb", "4c", 0.2176, 0.25, 0.1685], ["Bi", "4c", 0.0795, 0.25, 0.8997], ["Bi", "4c", 0.0627, 0.25, 0.3914], ["S", "4c", -0.0067, 0.25, 0.212], ["S", "4c", 0.0838, 0.25, 0.5827], ["S", "4c", 0.2871, 0.25, 0.8134], ["S", "4c", 0.3688, 0.25, 0.5298]], "relaxed_in": "PBE", "starting_structure": "a measured one from the Crystallography Open Database", "before_relaxation": {"space_group": "Pnma", "cell": {"a": 11.802, "b": 4.076, "c": 14.569}, "sites": [["Pb", "4c", 0.2467, 0.25, 0.1526], ["Bi", "4c", 0.0681, 0.25, 0.8906], ["Bi", "4c", 0.1019, 0.25, 0.4053], ["S", "4c", 0.0174, 0.25, 0.2117], ["S", "4c", 0.0532, 0.25, 0.5931], ["S", "4c", 0.2587, 0.25, 0.7972], ["S", "4c", 0.3356, 0.25, 0.5161]]}}, "values": {"volume_Å3_per_atom": 26.86, "density_g_per_cm3": 6.65, "formation_energy_eV_per_atom": -0.42, "band_gap_eV": 1.07, "least_direct_gap_eV": 1.28, "magnetic_order": "none"}, "measured": ["Measured at an unlisted temperature: a = 11.802 Å, b = 4.076 Å and c = 14.569 Å (Olsen et al., Physics and Chemistry of Minerals, 2007; COD 9010916). The relaxed volume is 7.3% larger. In the measured cell, the relaxed fractional coordinates put the farthest atom 0.51 Å from its measured place."], "notes_on_the_results": {"notes": ["Relaxed PbBi₂S₄: space group Pnma, 28 atoms in the primitive cell, 26.86 Å³ per atom, 6.65 g/cm³", "Neighbours: Pb has 5 S (1 at 2.86, 2 at 2.97 and 2 at 3.09 Å) [2 more S at 3.44 Å]. Bi1 and Bi2 have 6 S at 2.75 to 2.99 Å [BiS₆ octahedron, angles 80 to 109°]. S1 has 3 Bi (2 at 2.78 and 1 at 2.81 Å) and 1 Pb at 2.86 Å. S2 has 3 Bi (2 at 2.75 and 1 at 2.87 Å). S3 has 3 Bi (1 at 2.88 and 2 at 2.99 Å) and 2 Pb at 2.97 Å. S4 has 3 Bi (1 at 2.82 and 2 at 2.88 Å) and 2 Pb at 3.09 Å. The shortest Pb–Bi distance is 3.84 Å.", "DFT ends in this structure both from the starting structure and from a learned potential's guess.", "Formation energy: −0.420 eV per atom, from fcc Pb (space group Fm-3m), rhombohedral Bi (space group R-3m) and orthorhombic S₈ (space group Fddd).", "Magnetism: no moments survive from a start with parallel spins.", "Band gap (PBE): 1.07 eV, indirect, from a point near k = (0, 0.43, 0) to a point near k = (0, 0, 0.33). The least direct gap is 1.28 eV, at a point near k = (0, 0, 0.49). Spin–orbit coupling, which is left out, may narrow or close this gap. In our tests on 266 insulators with bismuth, pooled over methods from PBE and r²SCAN to hybrids and G₀W₀, it took 0.45 eV off the gap in the median, and up to 1.7. Here k is in the reciprocal axes of the conventional cell."]}, "run_times": {"this_calculation": ["The learned potential PET-MAD, first guess at the structure, which DFT may not use (28 atoms): 10 s on 4 vCPUs (AMD EPYC).", "PBE single point, 2 runs (28 atoms, 12 k-points, spin-polarised): 80 to 85 s each on 4 vCPUs (Intel Xeon).", "PBE relaxation, 3 runs (28 atoms, 12 k-points): from 92 s (5 steps) to 1.8 min (12 steps) on 4 vCPUs (Intel Xeon), summing to 4.9 min.", "PBE relaxation (28 atoms, 60 k-points, 6 steps): 28 s on 16 vCPUs (AMD EPYC).", "PBE single point with band energies, 2 runs (28 atoms, 12 k-points): 9 s (bands at 16 k-points) and 25 s (bands at 46 k-points) on 16 vCPUs (AMD EPYC).", "PBE single point with band energies (28 atoms, 12 k-points, bands at 7 k-points): 24 s on 4 vCPUs (Intel Xeon).", "Together these used 50 vCPU-minutes."]}}